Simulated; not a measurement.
{"formula": "Cs8OCl3F3", "space_group": "R-3m", "property": "band gap", "method": {"name": "HSE06, without phonons or spin–orbit coupling, but for the values that name the coupling", "program": "dft", "known_error": "In our tests on 150 semiconductors to which it gave 1 to 4 eV, HSE06 missed the measured gap by 0.3 eV on average, and was up to about 1 eV too narrow in ionic ones."}, "notes": ["Coordinates of k are in the reciprocal axes of the conventional cell."], "structure": {"cell": {"a": 8.695, "c": 23.667}, "sites": [["Cs", "6c", 0, 0, 0.2641], ["Cs", "18h", 0.1592, 0.8408, 0.0663], ["O", "3a", 0, 0, 0], ["Cl", "9d", 0.5, 0, 0.5], ["F", "9e", 0.5, 0, 0]], "relaxed_in": "r²SCAN+rVV10", "starting_structure": "a calculated one from the Alexandria database"}, "values": {"band_gap_eV": 3.0, "gap_type": "indirect", "valence_top_at": "zone-boundary point k = (0.5, 0, 0.5)", "conduction_bottom_at": "Γ", "least_direct_gap_eV": 3.05, "least_direct_gap_at": "Γ", "band_gap_with_spin_orbit_eV": 2.99}, "ground_state": {"method": "r²SCAN+rVV10", "program": "dft", "energy_above_hull_meV_per_atom": 38, "band_gap_eV": 2.09, "magnetic_order": "none"}, "notes_on_the_results": {"notes": ["The gap with spin–orbit coupling is HSE06's, less the 0.01 eV that the coupling takes from the gap in r²SCAN on this structure."]}, "run_times": {"this_property": ["HSE06 single point with band energies (15 atoms, 25 k-points, bands at 3 k-points): 32 s on 16 vCPUs (Intel Xeon).", "r²SCAN single point, 2 runs (15 atoms): 10 s (25 k-points) and 19 s (108 k-points) on 4 vCPUs (Intel Xeon).", "r²SCAN single point with band energies (15 atoms, 25 k-points, bands at 29 k-points): 8 s on 16 vCPUs (AMD EPYC).", "r²SCAN single point with band energies (15 atoms, 25 k-points, bands at 17 k-points): 20 s on 4 vCPUs (Intel Xeon).", "r²SCAN+SOC single point with band energies (15 atoms, 25 k-points, with a search for the band edges over many further k-points): 15 s on 16 vCPUs (AMD EPYC).", "Together these used 18 vCPU-minutes.", "Of these, the runs added for a study of the band edges with spin–orbit coupling (methods run: r²SCAN, r²SCAN+SOC) used 9.4 vCPU-minutes.", "A calculation may also rest on runs that weren't added for it."]}}